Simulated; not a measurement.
{"property": "adsorption energy", "adsorbate": "F", "adsorbate_name": "fluorine atom", "adsorbate_formula": "F", "surface": "bare MgO(100)", "series": ["Adsorption of single atoms on bare MgO(100), changing the element", "Adsorption of the radicals CH3, NH2, OH and F on bare MgO(100), changing the element", "Adsorption of F on bare oxides, changing the oxide"], "definition": "The energy of the slab with one adsorbate, less those of the relaxed clean slab and the free adsorbate, so that a negative one means binding. It has no zero-point, thermal or spin–orbit term.", "method": "Plane-wave PAW DFT, with a dipole correction and Gaussian smearing of 0.01 eV, extrapolated to none. r²SCAN+rVV10 relaxed the slabs at a cutoff of 570 eV with the Γ point. rev-vdW-DF2, RPBE-D3, HSE06-D3 and ωB97M-V are self-consistent single points on those structures, at 510 eV (570 for ωB97M-V). D3 is the dftd3 library's, with zero damping for RPBE and Becke–Johnson damping for HSE06. The free adsorbate is in a box, at Γ. The DFT code's cutoffs are the middle of a smooth edge, and its single points have its search for lower electronic states. Its runs with the adsorbate are spin-polarised, with the total moment held.", "slab": "The slab was cut from the bulk crystal, with 3 planes, of which the lowest is held. Its back is bare and relaxed. Its cell has 48 Mg and 48 O, and one adsorbate on one side, which is 0.71 per nm².", "search": "The learned potential PET-MAD with D3 proposed poses from 64 starts and 8 further moves. DFT took a few steps in 2 trials, and went on to relax 2. The search didn't look for reactions with the surface or for sites beneath it, which may lie lower. Whichever whole structure was lowest was relaxed further, with a tolerance of 0.005 eV/Å. Starts were put in contact, so a barrier may lie between the gas and a structure here.", "known_errors": "Against 25 measured energies of small molecules on bare MgO, TiO₂ and ZnO, r²SCAN+rVV10 passed our check. It missed them by 0.12 eV on average (20% of their mean), always binding too strongly, and changes between like cases by 0.08 eV (23%). The other methods' errors in the energies were 9% in rev-vdW-DF2, 17% in RPBE-D3, 24% in HSE06-D3 and 19% in ωB97M-V. None of those adsorbates had F, so this case counts as unchecked. In 76 adsorptions of molecules on silicon and, less often, its oxide and nitride, mostly weak ones, the mean differences from our values corrected to CCSD(T) were 8% (0.05 eV) for r²SCAN+rVV10, 10% for rev-vdW-DF2, 12% for ωB97M-V, 15% for RPBE-D3 and 17% for HSE06-D3. In 70 random cases, two searches that were at least as thorough as this one differed by over 0.05 eV in five (by up to 1.2 eV, or about 50%), and in a sixth only one of them found a minimum with the molecule whole. So a lower structure is missed in a few per cent or more. In 25 cases, 1.3 to 2 times the area moved the energy by 0.02 eV on average (1%), and 0.19 at most. In 27 cases on nine crystalline faces, a slab half as thick again moved it by 0.01 eV on average (1%) and 0.08 at most, but on rutile TiO₂(110) the thickness moved it by up to 0.3 eV (12%).", "adsorption_energy_eV": {"r²SCAN+rVV10": -2.14, "rev-vdW-DF2": -2.32, "RPBE-D3": -2.06, "HSE06-D3": -1.79, "ωB97M-V": -1.74}, "the_same_from_half_of_F2_eV": {"r²SCAN+rVV10": -1.28, "rev-vdW-DF2": -1.14, "RPBE-D3": -1.08, "HSE06-D3": -1.02, "ωB97M-V": -0.92}, "in_r²SCAN+rVV10": {"geometry": {"about": "A bond here is a distance within 0.4 Å of the sum of two covalent radii, or 0.3 Å with H.", "binding": "It is bonded to 2 Mg of the surface.", "bonds_to_the_surface": {"adsorbate F to surface Mg (which had bonds to 5 O)": {"ang": [2.11, 2.12], "bond_index_ICOBI": [0.09, 0.09]}}, "height_of_its_lowest_F_over_the_outermost_Mg_and_O_ang": 1.57, "largest_move_in_the_slab_but_for_H_ang": {"O": 0.23}, "shortest_distance_to_its_periodic_images_ang": 11.87}, "parts_of_the_energy_eV": {"straining_the_slab": 0.79, "joining_the_two_in_those_shapes": -2.93}, "rVV10's_term_within_the_whole_eV": -0.06, "bader_charges_e": {"net_on_the_adsorbate's_atoms": -0.72, "at_its_closest_bonds_before_and_after": {"surface Mg (which had bonds to 5 O)": [1.74, 1.76]}}, "shift_of_the_vacuum_level_on_adsorption_eV": 0.32, "moments_muB": {"free_adsorbate": 1.0, "clean_slab": 0.0, "slab_with_the_adsorbate": 1.0, "of_which_on_the_adsorbate_by_hirshfeld": 0.26, "largest_on_an_atom_of_the_slab": {"O": 0.61}}, "vibrations": {"about": "Harmonic and unscaled. The slab is fixed but for atoms bonded to the adsorbate (unless 6.5 or more times as heavy as their partner), so some modes are partly the slab's. The zero-point change is with all of it fixed. The adsorbed list has only modes with over 12% of their kinetic energy on the adsorbate. Modes against the surface are rough, and those under 100 cm⁻¹ aren't listed.", "adsorbed_per_cm": [389], "change_of_zero_point_energy_on_adsorption_eV": 0.04}, "other_relaxed_structures": [{"binding": "It is bonded to 1 Mg of the surface.", "closest_bonds": ["adsorbate F to surface Mg (which had bonds to 5 O), 1.85 Å"], "energy_from_the_same_zero_eV": -1.88}], "structure": {"about": "In Å, from the slab's nearest atom, with z along the outward normal.", "cell_ang": [[11.866, 0.0, 0.0], [0.0, 11.866, 0.0], [0.0, 0.0, 21.0]], "adsorbate": ["F -1.25 0.00 1.68"], "nearest_atoms_of_the_slab": ["O 0.00 0.00 0.00", "Mg -1.72 1.46 0.23", "Mg -1.72 -1.46 0.23", "O -3.23 0.00 0.04", "Mg 1.36 1.54 0.10", "Mg 1.36 -1.54 0.10", "O -0.18 2.95 0.15", "O -0.18 -2.95 0.15", "O -3.16 2.97 0.15", "O -3.16 -2.97 0.15", "Mg -0.22 0.00 -2.06"]}}, "orbital_levels_from_the_vacuum_eV": {"about": "A thin slab's edges differ from a thick crystal's, and may be those of either face. An empty level within 1.2 eV of the vacuum is left out.", "r²SCAN+rVV10": {"clean_slab_over_the_whole_zone": {"highest_filled": -5.45, "lowest_empty": -1.36}, "free_adsorbate": {"highest_filled": -10.74, "lowest_empty": -8.07}, "with_the_adsorbate_on_the_mesh": {"highest_filled": -5.75, "lowest_empty": -4.72, "shares_of_those_on_the_adsorbate": [0.0, 0.25]}}, "HSE06": {"clean_slab_over_the_whole_zone": {"highest_filled": -6.1, "lowest_empty": -1.22}, "free_adsorbate": {"highest_filled": -12.13, "lowest_empty": -7.11}, "with_the_adsorbate_on_the_mesh": {"highest_filled": -6.42, "lowest_empty": -4.14, "shares_of_those_on_the_adsorbate": [0.0, 0.24]}}}, "runs_below": "They are those on the slab with its adsorbate, and any that ran out of memory. The references' had like inputs, and are left out with their warnings. The first steps were stopped after six on purpose, which the DFT code can call a failure.", "run_times": ["search for poses with the learned potential PET-MAD-S 1.6.0 and D3 (97 atoms): 390 s on 16 vCPUs (AMD EPYC).", "r²SCAN+rVV10 first steps from several poses in the DFT code (97 atoms): 296 s on 8 vCPUs (AMD EPYC).", "r²SCAN+rVV10 relaxation, 3 runs (97 atoms): 92 to 177 s each on 8 vCPUs (AMD EPYC, AMD EPYC 9755).", "r²SCAN+rVV10 forces at displaced structures, for vibrations, in the DFT code, 2 runs (97 atoms): 988 to 1,034 s each on 8 vCPUs (AMD EPYC, AMD EPYC 9755).", "r²SCAN+rVV10 single point, 2 runs (97 atoms): 177 to 469 s each on 8 vCPUs (AMD EPYC, AMD EPYC 9755).", "rev-vdW-DF2 and RPBE single points (97 atoms): 156 s on 8 vCPUs (AMD EPYC 9755).", "HSE06 single point (97 atoms): 1,245 s on 8 vCPUs (AMD EPYC 9755).", "run in the DFT code that needed more memory: 2,428 s on 8 vCPUs (AMD EPYC 9755).", "ωB97M-V single point (97 atoms): 2,044 s on 16 vCPUs (AMD EPYC 9755)."]}